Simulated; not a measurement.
{"formula": "Tl4SrCl6", "space_group": "R-3c", "property": "Bader charges", "method": {"name": "r²SCAN+rVV10, with Bader's analysis of the density", "program": "our DFT code", "known_error": "In our tests on over 100 crystals, our DFT code's and VASP's mean charges of an element differed by 0.01 e in the median, and by about 0.3 e at most, in perchlorates, where our DFT code's match a calculation with all the electrons."}, "notes": ["A Bader charge is not an oxidation state: in a salt it's usually smaller, and in an alloy it also counts how the atoms share the space.", "Our own script averages the atoms' charges, and gives any maximum of the density on a bond between two like atoms of a non-metal or metalloid to those atoms.", "The values leave out spin–orbit coupling.", "The remaining notes are on the crystal's structure and ground state.", "Without spin–orbit coupling, the gap in r²SCAN+rVV10 of a halide of Tl or Pb is typically about 10% too narrow.", "With spin–orbit coupling a gap in r²SCAN+rVV10 is usually too narrow, so it needn't be nearer the real one than the gap without."], "structure": {"cell": {"a": 12.363, "c": 15.342}, "sites": [["Tl", "6a", 0, 0, 0.25], ["Tl", "18e", 0.3718, 0, 0.25], ["Sr", "6b", 0, 0, 0], ["Cl", "36f", 0.0342, 0.2019, 0.3919]], "relaxed_in": "r²SCAN+rVV10", "starting_structure": "a calculated one from the Alexandria database"}, "values": {"mean_charges_e": {"Tl": 0.74, "Sr": 1.59, "Cl": -0.76}, "mean_basin_volumes_Å3": {"Tl": 32.0, "Sr": 17.5, "Cl": 31.8}}, "ground_state": {"method": "r²SCAN+rVV10", "program": "our DFT code", "energy_above_hull_meV_per_atom": 55, "magnetic_order": "none"}, "run_times": {"this_property": ["Our DFT code, r²SCAN+rVV10 single point with Bader charges (22 atoms, 54 k-points): 13 s on 16 vCPUs (Intel Xeon)."]}}